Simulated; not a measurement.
{"material": "amorphous SiO₂/largely crystalline HfO₂ with an oxide layer of 50% Bi and 50% Sc, at 3.6×10¹⁴ cations/cm²", "family": "thinner and thicker dipole layers between amorphous silica and largely crystalline hafnia", "design": {"dopant": "Sc", "codopant": "Bi", "share": 50, "cations": 4}, "added_cations_1e14_per_cm2": {"Bi": 1.81, "Sc": 1.81}, "method": "Learned potentials made this structure. NEP89 quenched the two films, and PET-MAD relaxed them, and then, with every mass set to 25 u, melted the middle of the stack at 5000 K, held it at 3200 K for 4.5 ps, cooled it to 1400 K in 9 ps and then to 100 K, and relaxed it. r²SCAN at 500 eV (PAW, Γ point, dipole correction) then relaxed it for up to 12 steps, towards 0.12 eV/Å. Atoms tagged 0 stayed where the potentials put them, and those tagged 2 moved as one body. The undoped stacks' and crystalline oxides' values were calculated beforehand in the DFT code, with the same PAW files. A threshold shift is the vacuum step of a blank, which is the same stack with a layer of HfO₂, less this stack's. The blank's layer has as many cations as this one. What HSE06 adds to the blank is taken from a blank with eight. No cell was tested for whether bonds still join the silica to the hafnia.", "check_against_measurements": "At this dose the method failed its check. With La, Al and Y, mean shifts from the blank were 0.165 V off, where predicting no shift gives 0.166, though the three came out in the measured order. From the stack with no layer, which wasn't the check's zero, they were 0.05 V off. The measured values were interpolated or scaled from other doses, and the other elements and quantities are unchecked at this one. No measured shift was compared for Bi. Measured with Sc alone, in other stacks: −0.05 V for a whole film of its oxide, with fixed charge taken out (Adachi et al., ECS Transactions 11(4), 157, 2007).", "limits": "There is no silicon channel, gate metal or fixed charge, and the layer was put at the interface by hand. The potentials have no explicit long-range electrostatics. PET-MAD's energies favour large dipoles more than r²SCAN's do, so it probably exaggerates differences between layers. The slab's free faces can set its gap. The melt's height is fixed by an assumed volume for each oxide, which the added thickness mostly repeats.", "note": "This is one small glass. Its step scatters from glass to glass by 0.6 to 1.2 V, depending on the layer, so only the mean of many is a prediction. A state's shares are as the DFT code divides it among the atoms, and another division would give other shares.", "zero_of_the_shifts": "The blank only adds HfO₂ to HfO₂, which should shift nothing, yet its vacuum step lies 0.21 ± 0.05 V from that of the stack with no layer, for an unknown cause. So the zero of these shifts is unsure by about that much, and those from the blank were mostly more negative than the measured ones.", "threshold_shift_of_all_cells_V": {"mean": -0.332, "standard_error": 0.062, "cells": 126, "mean_from_the_stack_with_no_layer": -0.119}, "r2SCAN": {"vacuum_step_hafnia_less_silica_eV": -1.068, "slab_gap_eV": 4.133, "highest_filled_state_shares": {"O": 0.95, "Si": 0.0, "Hf": 0.05, "Bi": 0.0, "Sc": 0.0}, "lowest_empty_state_shares": {"O": 0.52, "Si": 0.46, "Hf": 0.01, "Bi": 0.01, "Sc": 0.0}, "threshold_shift_V": 0.404, "largest_force_left_eV_per_angstrom": 0.11, "dopants": {"Bi": {"effective_coordination_number": 3.01, "oxygen_bond_angstrom": 2.132, "share_of_its_oxygens_on_Si": 0.43, "share_of_its_oxygens_on_Hf": 0.57}, "Sc": {"effective_coordination_number": 4.11, "oxygen_bond_angstrom": 2.008, "share_of_its_oxygens_on_Si": 0.22, "share_of_its_oxygens_on_Hf": 0.67}}, "Si_O_Si_bridges": 44, "oxygens_on_one_Si": 8, "O_O_bonds": 0}, "structure_from_the_learned_potentials": {"cell_angstrom": [10.5, 10.5, 28.0], "elements": "O Si Si O Si Si O O O O O O O O Si Si O Si O O Si O Si O O O O O O O O O Si Si Si Si O Si O O O O O O O O O Si Si Si O O Si O Si Si Si O O Si O Si O O O O O O O O Si O O O O Hf O Hf Hf O O Hf O O Hf O O O O O O O O O Hf O O O O Hf Hf O Hf Hf Hf O O Hf O Hf O O Hf Hf Hf O Hf O Hf Hf O Hf O O O O O O O O O O O O Hf O O Hf O O Hf Hf O O Bi O O Sc O O O O Bi Sc", "tags": "0011110101001001111010101000011110000011100111111000010001011110000010012121122121112112222211121212122112222122222112121111111221211112222112121111111111", "positions_angstrom": [[3.792, 8.636, 7.767], [7.759, 6.128, 6.034], [9.092, 0.999, 9.361], [4.914, 8.955, 12.817], [10.328, 8.793, 8.903], [1.891, 9.673, 11.067], [2.529, 9.743, 5.838], [4.121, 5.172, 9.933], [0.84, 8.974, 7.641], [9.662, 7.335, 9.104], [9.82, 1.981, 8.169], [0.315, 0.647, 6.149], [0.718, 9.027, 10.208], [5.934, 2.507, 5.743], [5.158, 8.145, 8.508], [2.806, 3.239, 15.025], [8.137, 3.236, 11.912], [3.113, 1.32, 9.169], [1.744, 2.067, 14.882], [5.305, 6.587, 8.126], [0.3, 1.319, 12.07], [7.894, 6.068, 7.645], [4.682, 5.087, 11.44], [7.062, 10.428, 5.698], [3.809, 3.823, 11.987], [6.581, 5.103, 5.586], [7.075, 1.338, 7.896], [5.059, 8.904, 5.46], [7.426, 7.683, 5.625], [5.057, 8.306, 10.129], [2.758, 8.404, 11.544], [7.568, 1.073, 10.083], [7.408, 4.095, 10.75], [0.003, 4.905, 6.173], [1.467, 10.311, 6.922], [2.9, 5.617, 5.967], [6.392, 8.9, 7.765], [5.436, 4.038, 6.051], [2.379, 4.76, 14.484], [4.323, 6.51, 12.105], [6.358, 3.202, 9.82], [0.161, 3.307, 6.019], [8.515, 2.015, 5.847], [6.304, 5.024, 11.518], [1.122, 10.406, 12.317], [10.116, 1.259, 10.605], [2.703, 2.754, 9.814], [8.15, 2.248, 13.23], [6.248, 1.712, 9.19], [7.073, 1.446, 6.277], [10.377, 5.223, 7.772], [4.625, 1.343, 8.475], [3.629, 8.592, 6.131], [8.518, 4.943, 9.867], [6.535, 8.962, 6.126], [9.963, 1.967, 6.549], [4.356, 5.309, 8.391], [1.481, 2.418, 12.122], [9.2, 5.596, 5.452], [2.348, 3.479, 11.249], [2.921, 0.198, 10.343], [4.375, 8.073, 11.608], [9.218, 9.966, 8.821], [1.372, 5.433, 5.499], [4.016, 4.548, 5.38], [2.956, 5.472, 7.592], [5.168, 4.098, 7.666], [2.117, 0.875, 7.996], [9.64, 1.511, 13.196], [3.246, 7.139, 5.559], [9.157, 5.873, 8.624], [6.405, 1.432, 16.674], [4.394, 7.5, 22.62], [1.476, 4.829, 11.27], [0.896, 10.314, 22.575], [6.034, 0.195, 18.385], [4.538, 9.182, 18.951], [0.896, 3.694, 21.085], [4.396, 8.946, 21.098], [9.425, 4.209, 16.72], [6.148, 5.109, 20.604], [5.977, 4.922, 18.369], [1.486, 1.234, 17.994], [7.962, 6.85, 15.518], [4.395, 3.693, 21.088], [9.523, 1.398, 16.95], [4.49, 3.638, 19.009], [6.148, 10.359, 20.614], [0.895, 5.06, 22.56], [7.893, 10.314, 22.575], [7.898, 5.061, 22.56], [2.646, 5.108, 20.604], [7.921, 3.015, 14.666], [6.887, 1.228, 13.264], [2.626, 10.025, 18.353], [7.893, 2.256, 22.616], [1.316, 7.17, 15.39], [7.893, 7.501, 22.619], [9.554, 9.272, 16.838], [6.145, 6.356, 22.19], [5.658, 1.473, 14.829], [4.394, 2.254, 22.618], [0.896, 8.948, 21.101], [2.74, 2.785, 18.439], [7.97, 2.716, 17.197], [2.646, 2.579, 20.803], [9.646, 7.833, 20.809], [7.895, 8.947, 21.099], [9.644, 10.36, 20.619], [7.933, 7.951, 17.092], [6.145, 7.833, 20.808], [2.645, 10.36, 20.616], [9.645, 6.354, 22.19], [9.644, 1.112, 22.199], [2.645, 6.356, 22.19], [0.738, 9.266, 18.936], [10.012, 5.038, 18.424], [0.895, 2.256, 22.615], [9.41, 0.028, 18.523], [6.145, 1.108, 22.197], [4.282, 5.803, 17.546], [0.694, 7.945, 17.15], [4.094, 7.421, 15.534], [7.762, 1.303, 18.761], [1.211, 5.906, 17.631], [7.966, 4.013, 18.905], [2.732, 7.991, 17.74], [9.644, 2.581, 20.805], [4.399, 10.312, 22.572], [6.224, 9.201, 16.958], [4.396, 5.06, 22.561], [1.736, 9.765, 16.396], [9.479, 6.94, 17.999], [0.947, 3.668, 19.0], [4.778, 7.769, 17.43], [9.646, 5.108, 20.603], [6.144, 2.58, 20.804], [7.894, 3.695, 21.086], [2.646, 7.834, 20.808], [6.514, 6.852, 18.128], [2.674, 5.892, 16.261], [2.645, 1.111, 22.198], [7.895, 9.26, 18.937], [0.895, 7.5, 22.619], [1.015, 5.962, 13.047], [9.834, 5.084, 13.686], [6.643, 4.194, 16.687], [8.489, 5.006, 15.092], [4.46, 0.022, 15.16], [4.314, 2.882, 14.617], [2.802, 3.701, 16.642], [4.06, 1.071, 18.289], [3.314, 9.037, 14.336], [0.729, 0.926, 16.064]]}, "structure_after_r2SCAN": {"cell_angstrom": [10.5, 10.5, 28.0], "elements": "O Si Si O Si Si O O O O O O O O Si Si O Si O O Si O Si O O O O O O O O O Si Si Si Si O Si O O O O O O O O O Si Si Si O O Si O Si Si Si O O Si O Si O O O O O O O O Si O O O O Hf O Hf Hf O O Hf O O Hf O O O O O O O O O Hf O O O O Hf Hf O Hf Hf Hf O O Hf O Hf O O Hf Hf Hf O Hf O Hf Hf O Hf O O O O O O O O O O O O Hf O O Hf O O Hf Hf O O Bi O O Sc O O O O Bi Sc", "tags": "0011110101001001111010101000011110000011100111111000010001011110000010012121122121112112222211121212122112222122222112121111111221211112222112121111111111", "positions_angstrom": [[3.792, 8.636, 7.767], [7.759, 6.128, 6.034], [9.12, 1.006, 9.384], [5.167, 9.06, 12.717], [10.375, 8.782, 8.936], [1.958, 9.698, 11.079], [2.529, 9.743, 5.838], [4.169, 5.198, 9.942], [0.84, 8.974, 7.641], [9.676, 7.336, 9.105], [9.82, 1.981, 8.169], [0.315, 0.647, 6.149], [0.831, 8.97, 10.213], [5.934, 2.507, 5.743], [5.158, 8.145, 8.508], [3.33, 3.722, 14.95], [8.319, 3.356, 11.868], [3.122, 1.351, 9.153], [2.281, 2.546, 14.774], [5.305, 6.587, 8.126], [0.416, 1.379, 12.03], [7.894, 6.068, 7.645], [4.757, 5.133, 11.442], [7.062, 10.428, 5.698], [3.894, 3.856, 11.98], [6.581, 5.103, 5.586], [7.075, 1.338, 7.896], [5.059, 8.904, 5.46], [7.426, 7.683, 5.625], [5.096, 8.334, 10.108], [2.884, 8.502, 11.626], [7.589, 1.085, 10.081], [7.459, 4.117, 10.738], [0.003, 4.905, 6.173], [1.467, 10.311, 6.922], [2.9, 5.617, 5.967], [6.392, 8.9, 7.765], [5.436, 4.038, 6.051], [2.863, 5.216, 14.405], [4.419, 6.571, 12.095], [6.395, 3.209, 9.834], [0.161, 3.307, 6.019], [8.515, 2.015, 5.847], [6.373, 5.05, 11.513], [1.168, 10.441, 12.302], [10.155, 1.289, 10.611], [2.767, 2.819, 9.753], [8.433, 2.483, 13.247], [6.266, 1.719, 9.196], [7.073, 1.446, 6.277], [10.377, 5.223, 7.772], [4.625, 1.343, 8.475], [3.629, 8.592, 6.131], [8.538, 4.956, 9.838], [6.535, 8.962, 6.126], [9.963, 1.967, 6.549], [4.356, 5.309, 8.391], [1.614, 2.44, 12.026], [9.2, 5.596, 5.452], [2.447, 3.548, 11.202], [2.946, 0.249, 10.342], [4.499, 8.139, 11.617], [9.274, 9.963, 8.892], [1.372, 5.433, 5.499], [4.016, 4.548, 5.38], [2.956, 5.472, 7.592], [5.168, 4.098, 7.666], [2.117, 0.875, 7.996], [9.883, 1.706, 13.231], [3.246, 7.139, 5.559], [9.157, 5.873, 8.624], [6.917, 1.935, 16.71], [5.003, 8.022, 22.527], [1.612, 4.915, 11.249], [1.505, 10.836, 22.482], [6.636, 0.661, 18.341], [5.138, 9.661, 18.851], [1.505, 4.216, 20.992], [5.005, 9.468, 21.005], [9.958, 4.669, 16.618], [6.757, 5.631, 20.511], [6.564, 5.451, 18.28], [2.089, 1.733, 17.884], [8.453, 7.302, 15.446], [5.004, 4.215, 20.994], [10.095, 1.891, 16.886], [5.083, 4.167, 18.909], [6.756, 10.881, 20.521], [1.504, 5.582, 22.467], [8.502, 10.836, 22.482], [8.507, 5.583, 22.467], [3.255, 5.63, 20.511], [8.257, 3.336, 14.632], [7.2, 1.442, 13.325], [3.219, 10.525, 18.265], [8.502, 2.778, 22.523], [1.88, 7.683, 15.288], [8.502, 8.023, 22.526], [10.139, 9.764, 16.744], [6.753, 6.878, 22.097], [6.102, 1.9, 14.895], [5.002, 2.776, 22.525], [1.505, 9.47, 21.008], [3.337, 3.286, 18.369], [8.531, 3.169, 17.161], [3.255, 3.101, 20.71], [10.255, 8.355, 20.716], [8.504, 9.469, 21.006], [10.253, 10.882, 20.526], [8.523, 8.44, 16.988], [6.753, 8.355, 20.714], [3.254, 10.882, 20.523], [10.254, 6.876, 22.097], [10.253, 1.634, 22.106], [3.254, 6.878, 22.097], [1.332, 9.77, 18.848], [10.584, 5.515, 18.302], [1.504, 2.778, 22.522], [10.006, 0.508, 18.442], [6.754, 1.63, 22.104], [4.883, 6.31, 17.4], [1.278, 8.433, 17.06], [4.61, 7.918, 15.413], [8.373, 1.785, 18.725], [1.789, 6.404, 17.521], [8.549, 4.521, 18.818], [3.323, 8.493, 17.638], [10.253, 3.103, 20.712], [5.008, 10.834, 22.479], [6.828, 9.704, 16.854], [5.005, 5.582, 22.468], [2.295, 10.256, 16.319], [10.055, 7.42, 17.902], [1.54, 4.175, 18.902], [5.363, 8.28, 17.284], [10.255, 5.63, 20.51], [6.752, 3.102, 20.711], [8.503, 4.217, 20.993], [3.255, 8.356, 20.715], [7.089, 7.37, 18.038], [3.241, 6.381, 16.153], [3.254, 1.633, 22.105], [8.488, 9.751, 18.85], [1.504, 8.022, 22.526], [1.348, 6.205, 12.958], [10.163, 5.386, 13.654], [7.235, 4.702, 16.599], [8.824, 5.409, 15.073], [4.926, 0.422, 15.164], [4.845, 3.368, 14.56], [3.362, 4.182, 16.561], [4.646, 1.565, 18.25], [3.7, 9.495, 14.293], [1.292, 1.417, 15.991]]}, "run_times": ["melt and quench of 2 cells with the learned potential PET-MAD, 64 runs (154 atoms): 2,175 to 4,203 s each on 4 vCPUs (AMD EPYC, Intel Xeon).", "r²SCAN relaxation, 128 runs (154 atoms): 75 to 1,168 s each on 16 vCPUs (AMD EPYC, Intel Xeon).", "HSE06 single point, 4 runs (154 atoms): 345 to 671 s each on 16 vCPUs (AMD EPYC, Intel Xeon)."]}